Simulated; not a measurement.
{"formula": "Y2MnSi2", "space_group": "C2/m", "property": "magnetic moments under pressure", "method": {"name": "r²SCAN, from cells of slightly less and more volume with the shape and atoms relaxed, at 0 K", "program": "dft", "known_error": "In our tests of r²SCAN on three strongly magnetic metals, the net moment's fall with pressure was within 12% of the measured one in two of them, but three times too small in YFe₂, and in 29 crystals whose d ln m/d ln V was 1 or more, another meta-GGA found no magnetic order in half, and typically differed by a factor of two in the rest."}, "notes": ["The remaining notes are on the crystal's structure and ground state.", "r²SCAN can give a metal moments that are too large, or that the real one lacks, and can choose the wrong order."], "structure": {"cell": {"a": 10.788, "b": 4.211, "c": 10.064, "beta": 117.93}, "sites": [["Y", "4i", 0.005, 0, 0.1777], ["Y", "4i", 0.1871, 0, 0.6068], ["Mn", "4i", 0.274, 0, 0.1305], ["Si", "4i", 0.3633, 0, 0.9367], ["Si", "4i", 0.4892, 0, 0.6154]], "relaxed_in": "r²SCAN", "starting_structure": "a calculated one, made by putting other elements into a structure from the Materials Project or the Crystallography Open Database and relaxing it with the learned potential PET-OMat"}, "values": {"log_moment_slope_with_log_volume": 0.7, "hydrostatic_bulk_modulus_GPa": 86.9}, "ground_state": {"method": "r²SCAN", "program": "dft", "energy_above_hull_meV_per_atom": 0, "magnetic_order": "antiferromagnetic"}, "notes_on_the_results": {"notes": ["With 2% less and more volume (steps of 0.02 in ln V), and the shape and atoms relaxed, in the same magnetic order, the pressure changes by +1.81 and −1.67 GPa, which is a bulk modulus of 86.9 GPa. Each 1% of volume changes a by 0.41%, b by 0.28% and c by 0.31%, and the angles too.", "The integral of the spin density's size, which is 0.94 μB per atom, changes by −1.43% when squeezed and by +1.36% when stretched, so d ln m/d ln V is 0.70."]}, "run_times": {"this_property": ["r²SCAN relaxation in a fixed cell, 7 runs (10 atoms, 480 k-points, spin-polarised): from 53 s (2 steps) to 79 s (4 steps) on 16 vCPUs (AMD EPYC), summing to 7.5 min."]}}